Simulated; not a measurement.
{"formula": "HgZnS2", "space_group": "Cm", "property": "point defect", "of": {"defect": "Zn on Hg's site", "site": ["Hg", "2a", 0, 0, 0]}, "method": {"name": "r²SCAN supercell at one k-point, searched from several starting structures in PBEsol, corrected for its size, and set against HSE06's band edges", "program": "VASP 6.6.1, with our DFT code for the band edges and the permittivity, and pydefect 0.10.1 for the correction"}, "notes": ["An electron that might trap itself beside it wasn't sought. Only the nearest neighbours are listed, so longer bonds may be left out."], "caution": "The crystal's structure or ground state is in some doubt; see the notes after the results.", "structure": {"cell": {"a": 13.21, "b": 3.96, "c": 6.98, "beta": 99.4}, "sites": [["Hg", "2a", 0, 0, 0], ["Hg", "2a", 0.2428, 0, 0.7271], ["Zn", "2a", 0.4916, 0, 0.4785], ["Zn", "2a", 0.7483, 0, 0.2392], ["S", "2a", 0.1968, 0, 0.0686], ["S", "2a", 0.4386, 0, 0.7799], ["S", "2a", 0.6703, 0, 0.5165], ["S", "2a", 0.9279, 0, 0.317]], "relaxed_in": "r²SCAN", "starting_structure": "a calculated one from the Alexandria database"}, "values": {"host_band_gap_eV": 1.52, "stable_charges": [0], "transition_levels": [], "formation_energy_with_fermi_level_at_valence_band_top_eV": {"+2": 0.48, "0": -0.03}, "formation_energy_with_fermi_level_in_mid_gap_eV": -0.03, "growth_for_these_energies": {"favours_the_defect": "most", "chemical_potentials_from_elements_at_0_K_eV": {"Zn": -1.48, "Hg": 0.0}, "in_equilibrium_with": ["the phases into which the crystal would decompose, in its place", "solid HgS from the Materials Project", "solid ZnS from the Materials Project"]}}, "ground_state": {"method": "r²SCAN", "program": "our DFT code", "energy_above_hull_meV_per_atom": 29, "magnetic_order": "none"}, "notes_on_the_results": {"notes": ["Charges from +2 to −2 were calculated, in a supercell of 48 atoms whose images lie 10.6 Å apart. There, at one mean-value k-point, away from Γ, VASP relaxed 18 defect structures with PBEsol, and then, with r²SCAN, the best at each charge that the defect held. A relaxation stops, often at its first step in the second functional, once it is predicted to gain under 4 meV more in the first or 8 meV in the second, and that gain is counted. One that runs out of steps may have up to 50 meV left. The size correction (after Kumagai and Oba) uses a static permittivity of 12.5 to 16.0 by axis. Of two sites it is on the one that is lowest at a charge of 0, by 0.00 eV in PBEsol. Its other charges were started only there, and on another site its levels may differ.", "Aligned by the mean electrostatic potential, HSE06's valence-band top lies 0.38 eV below r²SCAN's, and its conduction-band bottom 0.24 eV above r²SCAN's, whose gap is 0.90 eV with the supercell's settings. These values leave out spin–orbit coupling, which hardly changes the ground state's gap. Unless it is said below, a deep level stays put while those edges move, so its depth changes by that edge's shift.", "The defect is neutral at every Fermi level, with no level in the gap. No positive state was found to be stable in the gap (though the crossing (+2/0) lies only 0.25 eV inside the valence band).", "At a charge of 0, it has 4 S at 2.35 to 2.40 Å, where Hg had 4 S at 2.56 Å.", "At a charge of +2 it or the atoms near it can rearrange, but the best such structure that was found misses being stable by 0.51 eV where it comes nearest: it has 4 S at 2.26 to 2.44 Å, where Hg had 4 S at 2.56 Å, and lies 0.4 Å off the site, and 2 S atoms have moved 0.9 to 1.0 Å off their sites, and two S have formed a bond of 2.12 Å.", "These energies put the crystal 29 meV per atom above its competing phases of other formulas, which is within the functional's error, so it is taken as level with them, which narrows the chemical potentials' range or fixes them.", "When neutral it costs about nothing, so it mixes freely with the host.", "The remaining notes are on the crystal's structure and ground state.", "Without spin–orbit coupling, a narrow gap in r²SCAN of a compound of Sb, Te, Hg or Tl can be too wide as well as too narrow."], "on_the_method": {"known_error": "This sort of defect wasn't checked systematically, but donors' levels deeper than 0.1 eV were 0.4 eV from measured ones on average, and anion vacancies' 0.6 eV; formation energies were 0.5 eV off for Schottky and Frenkel pairs, nearly all in halides, and a like calculation of neutral oxygen vacancies was 0.8 eV off."}}, "run_times": {"this_property": ["Our DFT code, r²SCAN single point (8 atoms, 60 k-points): 12 s on 4 vCPUs (Intel Xeon).", "Our DFT code, HSE06 single point (8 atoms, 80 k-points): 56 s on 16 vCPUs (Intel Xeon).", "Our DFT code, r²SCAN single point with band energies (8 atoms, 135 k-points, bands at 4 k-points): 21 s on 4 vCPUs (Intel Xeon).", "Our DFT code, r²SCAN DFPT Γ-point phonons, permittivity and Born charges with their ground state (8 atoms, 128 k-points, further k-points of its own for the field's response): 67 s on 16 vCPUs (AMD EPYC).", "pydefect, finite-size charge corrections, 14 runs: 2 to 3 s each on 4 vCPUs, summing to 30 s.", "Its runs, timed or not, include those on the perfect crystal, and any on an element, but not those behind its hull of competing phases."]}}